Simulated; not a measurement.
{"formula": "Ca4Al2(CO3)(OH)12·5H2O", "space_group": "P1", "property": "large polarons", "method": {"name": "r²SCAN+rVV10, by Fröhlich's model and Feynman's solution of it, from the band masses, the Born charges and the vibrations at Γ, with the response to a field in r²SCAN", "program": "dft", "known_error": "In our tests on six simple semiconductors and halides, the electrons' coupling lay within 20% of the value that follows from measurements in five (listed by Devreese, arXiv:cond-mat/0004497) and was half of it in CuCl (whose measured phonon we took from memory), and holes, edges of d or f bands and compounds of Pb, Bi or Po weren't tested."}, "notes": ["Masses are in electron masses, at the polar phonons' energy from each band edge, and α is the Fröhlich coupling. The model leaves out short-range forces, which can trap a carrier whatever its α.", "Here k is in the reciprocal vectors of the cell that is given.", "The remaining notes are on the crystal's structure and ground state.", "The gap in r²SCAN+rVV10 is typically 20 to 30% too narrow, by our tests."], "caution": "Some of these results are doubtful; see the notes after them.", "structure": {"cell": {"a": 5.716, "b": 8.35, "c": 9.65, "alpha": 65.93, "beta": 82.24, "gamma": 81.07}, "sites": [["Ca", "1a", 0, 0, 0], ["Ca", "1a", 0.0386, 0.239, 0.611], ["Ca", "1a", 0.5039, 0.5049, 0.4966], ["Ca", "1a", 0.5454, 0.7385, 0.1036], ["Al", "1a", 0.0262, 0.6182, 0.3017], ["Al", "1a", 0.5173, 0.1233, 0.8056], ["H", "1a", -0.0051, 0.5984, 0.8359], ["H", "1a", 0.0025, 0.6216, 0.5596], ["H", "1a", 0.0545, 0.6339, 0.0329], ["H", "1a", 0.0825, 0.2534, 0.121], ["H", "1a", 0.1911, 0.3427, 0.8411], ["H", "1a", 0.2098, 0.878, 0.2984], ["H", "1a", 0.2428, 0.1244, 0.3372], ["H", "1a", 0.2581, 0.6175, 0.7777], ["H", "1a", 0.312, 0.8334, 0.5721], ["H", "1a", 0.3459, 0.3963, 0.2669], ["H", "1a", 0.361, 0.8599, 0.8031], ["H", "1a", 0.4692, 0.4863, 0.9784], ["H", "1a", 0.5092, 0.1275, 0.2949], ["H", "1a", 0.5431, 0.1322, 0.5371], ["H", "1a", 0.4864, 0.1034, 0.0769], ["H", "1a", 0.5804, 0.7617, 0.6176], ["H", "1a", 0.6811, 0.3903, 0.8], ["H", "1a", 0.7212, 0.4089, 0.0355], ["H", "1a", 0.7095, 0.8374, 0.3437], ["H", "1a", 0.8377, 0.9098, 0.7586], ["H", "1a", 0.849, 0.3566, 0.308], ["H", "1a", 0.8803, 0.147, 0.2315], ["C", "1a", 0.9028, 0.945, 0.5038], ["O", "1a", 0.0891, 0.5498, 0.508], ["O", "1a", 0.1004, 0.006, 0.4983], ["O", "1a", 0.1538, 0.5522, 0.8683], ["O", "1a", 0.1774, 0.8315, 0.2277], ["O", "1a", 0.2075, 0.2311, 0.83], ["O", "1a", 0.3368, 0.5085, 0.2762], ["O", "1a", 0.3587, 0.1808, 0.2499], ["O", "1a", 0.3689, 0.9094, 0.8763], ["O", "1a", 0.4209, 0.7248, 0.6188], ["O", "1a", 0.4538, 0.1919, 0.5977], ["O", "1a", 0.5838, 0.053, 0.0117], ["O", "1a", 0.6257, 0.5186, 0.9755], ["O", "1a", 0.6662, 0.3372, 0.7303], ["O", "1a", 0.7158, 0.733, 0.3225], ["O", "1a", 0.7636, 0.0273, 0.3957], ["O", "1a", 0.8265, 0.0106, 0.7854], ["O", "1a", 0.8462, 0.8053, 0.6168], ["O", "1a", 0.8751, 0.4059, 0.378], ["O", "1a", 0.9253, 0.2227, 0.1223], ["O", "1a", 0.9588, 0.687, 0.0968]], "relaxed_in": "r²SCAN+rVV10", "starting_structure": "a measured one from the Crystallography Open Database"}, "values": {"electron_frohlich_coupling": 2.65, "electron_polaron_binding_meV": 196, "electron_polaron_mass_m_e": 0.95, "hole_frohlich_coupling": 23.7, "hole_polaron_binding_meV": null, "hole_polaron_mass_m_e": null, "mean_longitudinal_polar_phonon_meV": 71}, "ground_state": {"method": "r²SCAN+rVV10", "program": "dft", "energy_above_hull_meV_per_atom": 0, "magnetic_order": "none"}, "notes_on_the_results": {"notes": ["ε∞ is 2.50 and ε₀ is 6.35, and 1/ε∞ − 1/ε₀, as a mean over directions, is 0.242. The longitudinal polar modes that screen most lie between 34 and 172 meV. One mean stands for them only roughly.", "Electrons, at Γ: the conductivity mass is 0.56, and α uses ⟨√m⟩² = 0.56. Summed over the polar modes, α is 2.65, and with a mean phonon of 71 meV the length √(ħ/2mω) is 9.8 Å. The polaron is bound by 196 meV, and its mass is 0.95.", "Holes, at the zone-boundary point k = (0.5, 0.5, 0.5): the conductivity mass is 38, and α uses ⟨√m⟩² = 45. Summed over the polar modes, α is 23.70, and with a mean phonon of 72 meV the length √(ħ/2mω) is 1.1 Å. The polaron is bound by 4470 meV, and its mass is 330000. With the band's anisotropy, the coupling is taken to add to the polaron's mass as α = 26.24 would in a round band. By direction and band, the masses run from about 22 to 89 or more, so one mass stands for them only roughly. The polaron's binding and mass count as no value, since so strongly coupled a carrier may well trap itself and hop, which a large polaron's model doesn't describe."]}, "run_times": {"this_property": ["r²SCAN+rVV10 finite-difference Γ-point phonons with their ground state (49 atoms, 24 k-points): 32 min on 16 vCPUs (Intel Xeon).", "r²SCAN DFPT permittivity and Born charges with their ground state (49 atoms, 24 k-points, further k-points of its own for the field's response): 35 s on 16 vCPUs (Intel Xeon).", "r²SCAN+rVV10 single point with band energies, 2 runs (49 atoms, 24 k-points, bands at 189 k-points): 31 to 32 s each on 16 vCPUs (AMD EPYC).", "Together these used 8.9 vCPU-hours."]}}